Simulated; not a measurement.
{"formula": "Ni7ZnSb2As2", "space_group": "I4/mmm", "property": "orbital make-up of the electronic states", "method": {"name": "r²SCAN, with Löwdin's projections of the states", "program": "our DFT code", "known_error": "In our tests on 61 crystals, our DFT code and VASP agreed within 0.05 eV on a centre and 1 point on a share nine times in ten, but another choice of orbitals often changes a share by 10 to 60% of itself, and typically moves a centre by 0.1 eV, or by 0.3 for an early metal's d and 0.7 for a metal's p."}, "notes": ["Our DFT code projects the states on free atoms' orbitals, made orthogonal by Löwdin's method, and our own script averages over energy, so counts and shares are approximate.", "A shell's centre is the mean energy of the middle 80% of its filled states, over all its element's atoms, and its marks are the means around their 10% and 90% points. Its count includes its share of the bonds, so a formally empty shell has one too.", "In our tests against measurement (in arXiv:1505.05245 and arXiv:2007.11150), r²SCAN put the d states of Zn and Cd 1.6 to 3.2 eV too high.", "Energies are from the Fermi level, and states are counted down to −12 eV, or −17 for Zn 3d, Sb 5s, Sb 5p, As 4s and As 4p. A shell may have gaps between its marks, so its centre is a mean and needn't be a level. Weight in a distant band can pull a mark far out, and the centre too.", "Densities of states are of both spins, and are converged to about 5%, except beside narrow peaks and in dips. Those at the Fermi level are averaged over about 0.1 eV, so beside a steep edge they take in its tail.", "The rest of the states lies in shells that aren't named, such as most elements' outer s, or in no orbital, as between the atoms. Most metals' empty p shells aren't projected on, so their neighbours' counts and shares take in part of that weight.", "These states are calculated without spin–orbit coupling, which would split Sb 5p."], "structure": {"cell": {"a": 3.591, "c": 28.158}, "sites": [["Ni", "2a", 0, 0, 0], ["Ni", "4e", 0, 0, 0.1955], ["Ni", "8g", 0, 0.5, 0.0621], ["Zn", "2b", 0, 0, 0.5], ["Sb", "4e", 0, 0, 0.2881], ["As", "4e", 0, 0, 0.113]], "relaxed_in": "r²SCAN", "starting_structure": "a calculated one from the Alexandria database"}, "values": {"filled_shells": {"Ni 3d": {"electrons_per_atom": 8.9, "centre_eV": -1.9, "lower_mark_eV": -3.6, "upper_mark_eV": -0.6}, "Zn 3d": {"electrons_per_atom": 10.0, "centre_eV": -6.98, "lower_mark_eV": -7.2, "upper_mark_eV": -6.3}, "Sb 5s": {"electrons_per_atom": 1.8, "centre_eV": -9.57, "lower_mark_eV": -12.0, "upper_mark_eV": -4.0}, "Sb 5p": {"electrons_per_atom": 3.3, "centre_eV": -3.73, "lower_mark_eV": null, "upper_mark_eV": -1.0}, "As 4s": {"electrons_per_atom": 1.7, "centre_eV": -11.38, "lower_mark_eV": -12.4, "upper_mark_eV": -5.8}, "As 4p": {"electrons_per_atom": 3.7, "centre_eV": -3.72, "lower_mark_eV": -5.7, "upper_mark_eV": -0.9}}, "states_at_the_fermi_level_per_eV_per_atom": 0.61, "mean_states_per_eV_per_atom_in_ranges_from_the_fermi_level": {"−1.5 to 0 eV": 1.43, "−0.3 to 0 eV": 0.94, "0 to 0.3 eV": 0.42, "0 to 1.5 eV": 0.42}, "shares_at_the_fermi_level_percent": {"Ni 3d": 67, "As 4p": 10, "Sb 5p": 10, "Sb 5s": 2, "As 4s": 1, "the rest": 10}, "states_at_the_fermi_level_per_eV_per_atom_of_its_element": {"Ni 3d": 0.69, "Zn 3d": 0.031, "Sb 5s": 0.069, "Sb 5p": 0.36, "As 4s": 0.02, "As 4p": 0.38}}, "ground_state": {"method": "r²SCAN", "program": "our DFT code", "energy_above_hull_meV_per_atom": 90, "magnetic_order": "none"}, "notes_on_the_results": {"notes": ["Part of Sb 5p lies far down, among the s bands, which pull its lower mark down to −7.4 eV, so that isn't given as a value.", "Within 1.5 eV of the Fermi level the density of states, per eV and atom and averaged over about 0.1 eV, is highest (1.89) at −1.20 eV. Within 1.5 eV of the Fermi level it is lowest (0.36) at +0.40 eV."]}, "run_times": {"this_property": ["Our DFT code, r²SCAN single point with density of states (12 atoms, 10×10×10 k-mesh, 18×18×18 k-mesh for the density of states): 1.7 min on 16 vCPUs (Intel Xeon)."]}}